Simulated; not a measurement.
{"formula": "Sr2Sn", "space_group": "Pnma", "property": "Raman spectrum", "method": {"name": "harmonic modes at Γ, from force constants, Born charges and Raman tensors by perturbation theory in r²SCAN, with Placzek's formula for a powder's areas at 532 nm and 300 K, off resonance", "program": "The DFT code, with our own scripts for the modes, their symmetries and their areas", "known_error": "In our tests on 40 insulators, half of 110 measured Raman lines were met within 1.4%, and nine in ten within 7%."}, "notes": ["Strongest means of largest area. Widths aren't calculated, and a narrow line may stand taller.", "The values leave out spin–orbit coupling."], "caution": "Some of these results are doubtful; see the notes after them.", "structure": {"cell": {"a": 8.462, "b": 5.377, "c": 10.102}, "sites": [["Sr", "4c", 0.0205, 0.25, 0.1793], ["Sr", "4c", 0.1544, 0.25, 0.5745], ["Sn", "4c", 0.2518, 0.25, 0.8941]], "relaxed_in": "r²SCAN", "starting_structure": "a measured one from the Crystallography Open Database"}, "values": {"lines_allowed_by_symmetry": 18, "strongest_line_cm-1": null, "strongest_line_percent_of_area": null, "strongest_line_efficiency_1e-9_per_cm_per_sr": null, "total_efficiency_1e-9_per_cm_per_sr": null, "lines": [{"frequency_cm-1": 57, "symmetry": "Ag", "area_percent_of_strongest": null, "kinetic_energy_and_motion": "Sr 52%, Sn 48%"}, {"frequency_cm-1": 63, "symmetry": "B1g", "area_percent_of_strongest": null, "kinetic_energy_and_motion": "Sr 73%, Sn 27%"}, {"frequency_cm-1": 66, "symmetry": "B3g", "area_percent_of_strongest": null, "kinetic_energy_and_motion": "Sn 62%, Sr 38%"}, {"frequency_cm-1": 68, "symmetry": "Ag", "area_percent_of_strongest": null, "kinetic_energy_and_motion": "Sr 93%"}, {"frequency_cm-1": 76, "symmetry": "B2g", "area_percent_of_strongest": null, "kinetic_energy_and_motion": "Sr 81%, Sn 19%"}, {"frequency_cm-1": 78, "symmetry": "Ag", "area_percent_of_strongest": null, "kinetic_energy_and_motion": "Sr 51%, Sn 49%"}, {"frequency_cm-1": 83, "symmetry": "B3g", "area_percent_of_strongest": null, "kinetic_energy_and_motion": "Sr 87%"}, {"frequency_cm-1": 83, "symmetry": "B1g", "area_percent_of_strongest": null, "kinetic_energy_and_motion": "Sn 57%, Sr 43%"}, {"frequency_cm-1": 86, "symmetry": "B2g", "area_percent_of_strongest": null, "kinetic_energy_and_motion": "Sn 53%, Sr 47%"}, {"frequency_cm-1": 87, "symmetry": "Ag", "area_percent_of_strongest": null, "kinetic_energy_and_motion": "Sn 53%, Sr 47%"}, {"frequency_cm-1": 92, "symmetry": "B2g", "area_percent_of_strongest": null, "kinetic_energy_and_motion": "Sr 73%, Sn 27%"}, {"frequency_cm-1": 105, "symmetry": "B2g", "area_percent_of_strongest": null, "kinetic_energy_and_motion": "Sr 58%, Sn 42%"}, {"frequency_cm-1": 110, "symmetry": "B2g", "area_percent_of_strongest": null, "kinetic_energy_and_motion": "Sr 56%, Sn 44%"}, {"frequency_cm-1": 119, "symmetry": "Ag", "area_percent_of_strongest": null, "kinetic_energy_and_motion": "Sr 97%"}, {"frequency_cm-1": 131, "symmetry": "B3g", "area_percent_of_strongest": null, "kinetic_energy_and_motion": "Sr 75%, Sn 25%"}, {"frequency_cm-1": 134, "symmetry": "Ag", "area_percent_of_strongest": null, "kinetic_energy_and_motion": "Sr 61%, Sn 39%"}, {"frequency_cm-1": 138, "symmetry": "B1g", "area_percent_of_strongest": null, "kinetic_energy_and_motion": "Sr 84%, Sn 16%"}, {"frequency_cm-1": 140, "symmetry": "B2g", "area_percent_of_strongest": null, "kinetic_energy_and_motion": "Sr 85%, Sn 15%"}], "optical_modes_by_where_symmetry_allows_them": {"Raman": "6Ag + 3B1g + 6B2g + 3B3g", "infrared": "5B1u + 2B2u + 5B3u", "neither Raman nor infrared": "3Au"}, "mean_electronic_permittivity": 13.38}, "ground_state": {"method": "r²SCAN", "program": "dft", "energy_above_hull_meV_per_atom": 0, "magnetic_order": "none"}, "notes_on_the_results": {"notes": ["In r²SCAN the least direct gap is only 0.52 eV, under our limit of 0.7 eV, below which a response of third order depends strongly on the gap, and may not be converged. So the lines' areas are unsettled, and nothing that rests on them counts as a value.", "By the unsettled areas, the line of largest area, at 57 cm⁻¹ and of symmetry Ag, has an efficiency of 4563 × 10⁻⁹ per cm and steradian, and 22% of the area of all the lines. Together, they have 20331 × 10⁻⁹ per cm and steradian.", "The line at 68 cm⁻¹ is 98% as strong as the strongest, so a small error could make them change places.", "For the three strongest lines by the unsettled areas, the sites with at least 15% of the kinetic energy are: Sn (48%), Sr1 (28%) and Sr2 (24%) in the Ag line at 57 cm⁻¹; Sr1 (53%) and Sr2 (40%) in the Ag line at 68 cm⁻¹; Sr2 (60%) and Sn (39%) in the Ag line at 134 cm⁻¹. An element's sites are numbered in the structure's order.", "With a least direct gap of only 0.52 eV in r²SCAN, the Raman strengths are rough, and in our test a gap of 1.2 eV gave ZnO the wrong strongest line. They grow fast as a gap narrows, so any error in the gap shows in them, and a laser of 2.33 eV that is near the real gap, or above it, gives other strengths, by resonance.", "A separate calculation of its harmonic spectrum, by frozen waves, found no imaginary mode at its own wavevectors.", "The remaining notes are on the crystal's structure and ground state.", "Learned potentials relaxed some other structures of this formula and put them higher, and DFT didn't calculate them, so one may still be lower.", "At its size, the gap in r²SCAN is typically 20 to 40% too narrow, by our tests, and can be under half the real one."]}, "run_times": {"this_property": ["r²SCAN DFPT Γ-point phonons, permittivity and Born charges with their ground state (12 atoms, 90 k-points, further k-points of its own for the field's response): 2.5 min on 16 vCPUs (AMD EPYC).", "r²SCAN DFPT Raman tensors and χ⁽²⁾ with their ground state (12 atoms, 45 k-points, 300-point k-mesh for the density and further k-points of its own for the field's response): 37 min on 16 vCPUs (Intel Xeon).", "Together these used 10 vCPU-hours."]}}